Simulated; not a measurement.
{"formula": "LiFePO4", "space_group": "Pnma", "property": "lattice thermal conductivity", "of": {"temperature_K": 300}, "method": {"name": "the phonons' Boltzmann equation with three-phonon, four-phonon and isotope scattering but none by spins, and wave-like tunnelling between branches, on forces from r²SCAN+U", "program": "The DFT code, and phono3py 4.13, with our own scripts for the force constants, the four-phonon rates and the isotopes' scattering", "known_error": "In our test of r²SCAN near 300 K on 44 crystals that are bonded in three dimensions, it lay typically 13% above single crystals' measured values and 50% above polycrystals', and one in ten was off by a factor of 2. None of those was a metal or a magnet, or held hydrogen. Our first tests had four-phonon rates from the quartic constants alone. With this record's method, on r²SCAN's or r²SCAN+rVV10's forces from the DFT code, 68 crystals' conductivities near 300 K lay a median of 12% above their measured values, and missed them by a factor of 1.3 on average. Most of those have no molecular ion."}, "notes": ["The conductivity is a mean over directions, for the perfect lattice as it is at 0 K, whether or not that survives to this temperature.", "The force constants were fitted to the forces in 50 randomly displaced supercells, with Born charges found by perturbation theory with PBEsol+U, on the crystal as relaxed in that, with a U of 3.5 eV on Fe.", "The forces are those of the antiferromagnetic state that was calculated, at 0 K. Heat that the spins carry is left out, and so is their scattering of phonons. That scattering would lower the lattice's part, above all where the spins are disordered. In our test at 300 K, MnF₂, MnO and MnTe, and NiO and Fe₂O₃ with a U, came out at 0.7 to 1.4 times their measured conductivities, but Cr₂O₃ at 3.4 times.", "The strongest bonds set the cubic forces' share, which says little of a loosely held atom.", "The carriers' medians are weighted by the heat that each mode carries, and that of the free path needn't be the product of the other two. These medians follow whichever modes still carry the heat, so more scattering can raise them.", "Branches are counted from the lowest at each wavevector.", "The phonons' mesh has 189 wavevectors, and a listed mode's share of the heat is that of all its equivalent wavevectors together. The modes nearest Γ also stand for the longer waves that the mesh misses, so their shares, and those of the lowest frequencies, depend on the mesh.", "Tunnelling between branches is in the conductivity, and is left out of the shares of the heat and of the medians.", "An element's sites are numbered in the order in which the structure lists them.", "The heat capacity and the diffusivity too are the vibrations' alone.", "Wavevectors q are in the reciprocal axes of the conventional cell.", "The remaining notes are on the crystal's structure and ground state.", "In our tests on oxides, the gap in r²SCAN with a U missed measured ones by 0.5 eV on average, and was about as often too wide as too narrow.", "r²SCAN+U can choose the wrong magnetic order, or give one to a crystal that really has none."], "values": {"conductivity_W_per_m_K": 3.3, "conductivity_by_axis_W_per_m_K": {"a": 2.4, "b": 4.3, "c": 3.3}, "isotopically_pure_conductivity_W_per_m_K": 3.4, "conductivity_in_100_nm_grains_W_per_m_K": 2.8, "conductivity_by_axis_within_one_100_nm_grain_W_per_m_K": {"a": 2.1, "b": 3.6, "c": 2.7}, "frequency_below_which_heat_is_carried_in_100_nm_grains_cm-1": {"50%": 93, "90%": 254}, "percent_of_heat_by_the_lowest_three_branches_in_100_nm_grains": 59, "lattice_thermal_diffusivity_mm2_per_s": 1.2, "isochoric_heat_capacity_MJ_per_m3_K": 2.74, "heat_carriers": {"median_free_path_nm": 12, "median_speed_km_per_s": 3.4, "median_lifetime_ps": 3.3, "percent_of_heat_capacity_that_carries_half_the_heat": 1.2}, "frequency_below_which_heat_is_carried_cm-1": {"50%": 80, "90%": 221}, "percent_of_heat_by_frequency_cm-1": {"0 to 50": 22, "50 to 100": 41, "100 to 150": 21, "150 to 200": 5, "200 to 250": 3, "250 to 300": 2, "300 to 350": 2, "350 to 400": 0, "400 to 450": 0, "450 to 500": 0, "over 500": 5}, "percent_of_heat_by_branch": {"1": 18, "2": 31, "3": 16, "4": 7, "5": 6, "6": 2, "7 to 84": 20}, "modes_that_carry_the_most_heat": [{"branch": 2, "at": "q = (0, 1/7, 1/9)", "equivalent_wavevectors": 4, "frequency_cm-1": 49, "speed_km_per_s": 4.3, "lifetime_ps": 20, "percent_of_heat": 5.4}, {"branch": 3, "at": "q = (0, 1/7, 0)", "equivalent_wavevectors": 2, "frequency_cm-1": 58, "speed_km_per_s": 7.0, "lifetime_ps": 12, "percent_of_heat": 4.8}, {"branch": 2, "at": "q = (1/3, 0, 1/9)", "equivalent_wavevectors": 4, "frequency_cm-1": 50, "speed_km_per_s": 3.6, "lifetime_ps": 15, "percent_of_heat": 3.8}, {"branch": 3, "at": "q = (0, 0, 1/9)", "equivalent_wavevectors": 2, "frequency_cm-1": 56, "speed_km_per_s": 6.8, "lifetime_ps": 8.3, "percent_of_heat": 3.1}, {"branch": 2, "at": "q = (1/3, 1/7, 1/9)", "equivalent_wavevectors": 8, "frequency_cm-1": 62, "speed_km_per_s": 3.9, "lifetime_ps": 6.3, "percent_of_heat": 3.0}, {"branch": 2, "at": "q = (1/3, 1/7, 0)", "equivalent_wavevectors": 4, "frequency_cm-1": 49, "speed_km_per_s": 3.5, "lifetime_ps": 10, "percent_of_heat": 2.4}, {"branch": 1, "at": "q = (1/3, 1/7, 1/9)", "equivalent_wavevectors": 8, "frequency_cm-1": 55, "speed_km_per_s": 3.4, "lifetime_ps": 6.4, "percent_of_heat": 2.4}, {"branch": 2, "at": "q = (0, 1/7, 0)", "equivalent_wavevectors": 2, "frequency_cm-1": 29, "speed_km_per_s": 3.8, "lifetime_ps": 20, "percent_of_heat": 2.3}], "heat_capacity_weighted_anharmonic_linewidth_percent_of_frequency": 3.7, "cubic_forces_at_classical_thermal_displacements_percent_of_harmonic": 14, "four_phonon_percent_of_heat_carrying_phonons_scattering": 9, "tunnelling_percent_of_conductivity": 14}, "structure": {"cell": {"a": 10.318, "b": 6.01, "c": 4.688}, "sites": [["Li", "4a", 0, 0, 0], ["Fe", "4c", 0.2186, 0.25, 0.4717], ["P", "4c", 0.4063, 0.25, 0.9169], ["O", "4c", 0.044, 0.25, 0.7102], ["O", "4c", 0.4051, 0.25, 0.2419], ["O", "8d", 0.1651, 0.5462, 0.2844]], "relaxed_in": "r²SCAN+U (U = 2.5 eV on Fe)", "starting_structure": "a measured one from the Crystallography Open Database"}, "ground_state": {"method": "r²SCAN+U", "program": "dft", "energy_above_hull_meV_per_atom": 0, "magnetic_order": "antiferromagnetic"}, "notes_on_the_results": {"notes": ["The isotopes' scattering is by Tamura's formula, with each atom's density of modes from our own sum over 11,904 wavevectors, in place of phono3py's widths.", "The four-phonon rates are our own sum of the golden rule. Beside the quartic constants, their amplitude has the cubic ones in second order, which cancel much of the quartic term where stiff bonds swing.", "Resonances, which the three-phonon rates already count, are subtracted from the four-phonon ones, and a rate that then falls below zero is set to zero.", "The conductivity along a may not be converged, since the mesh of phonons has no more wavevectors along a than the coarser one that checks it.", "The conductivity would be 11% higher without four-phonon scattering, and unchanged in the relaxation-time approximation.", "Our own correction for the longest sound waves, which phono3py's mesh samples poorly, gives 12% of the conductivity.", "The grains' walls are taken to scatter every phonon. The conductivity in grains includes 0.47 W/(m K) of tunnelling, which was calculated again with the walls' scattering added to the modes' widths. The values by axis within one grain include tunnelling.", "Tunnelling isn't calculated again for the mean values without four-phonon scattering and with one isotope of each element, but is held at 0.47 W/(m K).", "By the fitted force constants, the lowest optical mode at Γ is 85 cm⁻¹, moving the atoms mostly along b, with 46% of its kinetic energy on O (29% on O3), 25% on P and 21% on Fe; and the lowest mode of the waves that double the cell, at q = (1/2, 0, 0), is 54 cm⁻¹, moving the atoms mostly along b, with 41% of its kinetic energy on O (23% on O3), 34% on Fe and 21% on P. A mode can be low because its atoms are heavy, so these shares needn't show which atom is held most loosely.", "A separate calculation of its harmonic spectrum, by frozen waves, found no imaginary mode at its own wavevectors."]}, "run_times": {"this_property": ["Drawing of randomly displaced supercells: 2 s on 4 vCPUs (Intel Xeon).", "r²SCAN+U single point, 45 runs (spin-polarised): from 26 s (112 atoms, 2 k-points) to 2.2 min (140 atoms, 4 k-points) on 16 vCPUs, summing to 46 min.", "r²SCAN+U single point (84 atoms, 2×2×2 k-mesh, spin-polarised): 2.8 min on 4 vCPUs (Intel Xeon Platinum 8488C).", "r²SCAN+U single point, 8 runs (spin-polarised): from 4 s (140 atoms, 2 k-points) to 12 s (112 atoms, 2×2×2 k-mesh) on one H100 GPU, summing to 43 s.", "PBEsol+U single point, 3 runs (28 atoms, spin-polarised): from 21 s (36 k-points) to 1.7 min (140 k-points) on 4 vCPUs (Intel Xeon), summing to 2.6 min.", "PBEsol+U search for the lowest filling of the orbitals (28 atoms, 12 k-points, spin-polarised, light settings): 56 s on 4 vCPUs (Intel Xeon Platinum 8259CL).", "PBEsol+U relaxation (28 atoms, 36 k-points, spin-polarised, 6 steps): 23 s on 16 vCPUs (AMD EPYC).", "PBEsol+U single point with band energies, 2 runs (28 atoms, 140 k-points, spin-polarised): 31 s (bands at 15 k-points) and 54 s (bands at 73 k-points) on 16 vCPUs (AMD EPYC).", "PBEsol+U DFPT permittivity and Born charges with their ground state (28 atoms, 36 k-points, spin-polarised): 4.0 min on 16 vCPUs (AMD EPYC).", "phono3py and our own script, phonon Boltzmann transport with three-phonon scattering and randomly sampled four-phonon processes, after a fit of force constants to given forces (28 atoms, 189 three-phonon q-points): 24 min on 16 vCPUs (AMD EPYC).", "Together these used 21 vCPU-hours and 43 s of an H100."]}}